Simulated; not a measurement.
{"formula": "Ba2ScTaO6", "space_group": "Fm-3m", "property": "vacancy", "of": {"defect": "Sc vacancy", "charge": 0}, "method": {"name": "r²SCAN supercell, relaxed in a fixed cell", "program": "dft", "known_error": "In 25 pure metals the vacancy's energy was 0.3 eV from the measured one on average and up to 1.1 eV off, and five vacancies other than O's in compounds with a gap were 0.2 to 1.1 eV too low; no alloy or metallic compound was checked, and of magnetic compounds only two oxides, whose O vacancies were 0.3 and 0.9 eV too high."}, "notes": ["It is in a supercell of 60 atoms that repeats every 10.1 Å.", "In the compound the chemical potential of Sc is at most its element's, and wherever it is lower, the vacancy costs less by as much.", "Only the neutral defect was calculated, though in a crystal with a gap a charged one may cost less.", "The values leave out spin–orbit coupling.", "The remaining notes are on the crystal's structure and ground state.", "In a wide-gap oxide of Ti, V, Nb, Ta, Mo or W, the gap in r²SCAN is typically 0 to 15% below the measured edge of absorption, by our tests."], "caution": "Some of these results are doubtful; see the notes after them.", "structure": {"cell": {"a": 8.237}, "sites": [["Ba", "8c", 0.25, 0.25, 0.25], ["Sc", "4a", 0, 0, 0], ["Ta", "4b", 0.5, 0.5, 0.5], ["O", "24e", 0.2574, 0, 0]], "relaxed_in": "r²SCAN", "starting_structure": "a calculated one from the Materials Project"}, "values": {"formation_energy_with_its_atom_put_in_its_element_eV": 13.71, "the_same_with_no_atom_moved_eV": 15.96, "element_as": "hcp Sc (space group P6_3/mmc, ferromagnetic in r²SCAN, unlike the real metal; the moments lower that metal by about 40 meV per Sc atom)", "change_of_net_moment_muB": 1.0}, "ground_state": {"method": "r²SCAN", "program": "dft", "energy_above_hull_meV_per_atom": 0, "magnetic_order": "none"}, "notes_on_the_results": {"notes": ["Relaxing moves the nearest atoms: 6 O by between 0.65 Å inwards and 0.17 Å outwards. That counts only the distance from the site, and the whole move is up to 1.47 Å. The distances that shorten by 0.4 Å or more, to under 3.6 Å, are 1 O–O from 3.00 to 1.33 Å, 1 O–Ta from 4.63 to 3.42 Å, 1 O–O from 4.12 to 3.17 Å and 1 O–O from 4.24 to 3.43 Å.", "The crystal's gap in r²SCAN is 3.63 eV, and the vacancy leaves 1.0 electrons in it, about 0.4 eV above the valence band, and 1.0 empty states in it, about 1.3 eV above the valence band.", "Many real oxides, nitrides and halides trap a hole on one or two anions beside a cation's vacancy, and a functional without exact exchange tends to spread it. So such a vacancy's empty levels may lie much deeper in the gap, and nothing here shows that it is a shallow acceptor.", "One Ba lies 6.8 Å away, about as far as the supercell reaches, yet its bond to one O, which is 4.6 Å from the defect, goes from 2.91 to 3.15 Å. So the distortion may be that of the defect and its copies together, and a lone one's may differ. A learned potential (PET-OMat) gave DFT its first guess. It also pushed the atoms around this vacancy to look for other minima, and the lowest that it reached in that way led DFT to the form that counts. Such a search can miss a still lower one. Two further starting structures for DFT had a new bond between two of the vacancy's anions, or one anion moved into the empty site. Those gave no clearly lower form. Also relaxed: the same site from its first guess, 0.44 eV higher (its largest move is Ba's 0.19 Å)."]}, "run_times": {"this_property": ["The learned potential PET-OMat, relaxations of a supercell with a vacancy (59 atoms, 1 defect position): 33 s on 16 vCPUs (Intel Xeon).", "r²SCAN relaxation in a fixed cell, 9 runs (8 k-points): from 20 s (59 atoms, 6 steps) to 2.1 min (59 atoms, spin-polarised, 8 steps) on 16 vCPUs (Intel Xeon), summing to 8.5 min.", "r²SCAN single point, 10 runs (59 atoms, spin-polarised): from 18 s (8 k-points) to 2.2 min (3×3×3 k-mesh) on 16 vCPUs (Intel Xeon), summing to 9.4 min.", "r²SCAN single point, 2 runs (10 atoms): 7 s (48 k-points) and 26 s (162 k-points) on 4 vCPUs (Intel Xeon).", "Together these used 4.9 vCPU-hours.", "Its runs, timed or not, include those on the perfect crystal, but not any shared ones behind its element's energy."]}}